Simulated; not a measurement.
{"formula": "Y11Mg9Zn4", "space_group": "Cmmm", "property": "magnetic ground state among collinear orders", "method": {"name": "r²SCAN", "program": "dft", "known_error": "On metals with no moment on V to Ni or in an f shell in our tests, it told rightly whether a magnet has a net moment or is an antiferromagnet in 4 of 7, gave moments to 7 of 18 that have no magnetic order, and made weak magnets' moments several times too large. Its competing phases and elements may have used any of our builds. Put on one zero, their energies agreed within 0.13 meV per atom in nine of ten, but about one magnetic run in fifty ended in another state."}, "notes": ["The moments are spins alone, and a site's is that within a sphere whose radius is about 0.4 of its atom's shortest bond.", "A label such as Y1 counts that element's sites, in the structure's order."], "caution": "Some of these results are doubtful; see the notes after them.", "structure": {"cell": {"a": 14.802, "b": 22.305, "c": 3.769}, "sites": [["Y", "2a", 0, 0, 0], ["Y", "4g", 0.2954, 0, 0], ["Y", "4i", 0, 0.1599, 0], ["Y", "4i", 0, 0.3638, 0], ["Y", "8p", 0.2463, 0.1691, 0], ["Mg", "2c", 0.5, 0, 0.5], ["Mg", "8q", 0.1089, 0.2585, 0.5], ["Mg", "8q", 0.141, 0.0733, 0.5], ["Zn", "8q", 0.1448, 0.4036, 0.5]], "relaxed_in": "r²SCAN", "starting_structure": "a calculated one from the Alexandria database"}, "values": {"magnetic_order": "ferromagnetic", "kind_of_order_is_decided_in_this_method": true, "net_moment_μB_per_formula_unit": 0.95, "magnetisation_T": 0.018, "site_moments_μB": {"Y1": 0.13, "Y3": 0.07}, "spin_polarisation_at_fermi_level_percent": -2, "list_of_orders": [{"order": "parallel spins", "energy_meV_per_magnetic_atom": 0}, {"order": "no moments", "energy_meV_per_magnetic_atom": 5.9}]}, "ground_state": {"method": "r²SCAN", "program": "dft", "energy_above_hull_meV_per_atom": 16}, "notes_on_the_results": {"notes": ["By their coarse meshes of k-points, the list's energies can be several meV off.", "The polarisation is averaged over about 0.1 eV, and is negative since it favours the minority spin.", "DFT often gives a metal weak moments that the real one lacks, so this one's may not be real.", "This is the lowest state found from eight collinear starts. The list's distances and energies, per magnetic atom, are from rougher runs with fewer k-points, on the structure relaxed from parallel spins. With the full k-points, and relaxed only where that promised a gain, the best other state lies 5.3 meV per magnetic atom higher. Most of the moment lies outside the spheres of the atoms that count as magnetic, so these energies aren't couplings between those atoms' spins. The atoms that count as magnetic here are 3/11 of the Y."]}}